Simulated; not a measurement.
{"film": "amorphous Ga–Zn oxide (Ga:Zn = 1:5)", "defect": "one N in place of an O", "series": "N atoms in place of O in amorphous Ga–Zn oxide (Ga:Zn = 1:5), from site to site", "method": "Plane-wave PAW DFT in our DFT code, at the one k-point (¼, ¼, ¼) and at the film's own fixed lattice. r²SCAN found the structures, with the middle of a smooth cutoff at 330 eV in the searches and then at 540 eV. HSE06, DD-PBE0 and HISS are single points at those structures, at 510 eV. DD-PBE0 has 1/ε∞ = 0.288 of exact exchange, by the film's calculated ε∞, and HISS is a double range-separated hybrid. An even number of electrons was relaxed without spin, and then tested for a lower magnetic state in r²SCAN, but not in the hybrids. \"HSE06, relaxed\" is no single point, but has each structure converged again in HSE06. At each charge DFT relaxed starting structures about the site. Where a first round of those gave a form of the wanted sort, with an even number of electrons, a learned potential proposed more. The lowest form of that sort was taken, which needn't be the lowest in the cell. Where hops were searched, it then settled, step by step, into any lower minimum that it reaches with its charge kept, either over less than 0.2 eV or, if that minimum is no hop away, by a way no higher than its lowest hop. The film wasn't annealed about it. At −1 it's the ion N³⁻ at the chosen O's site, or within 2.5 Å of it. At 0 that N has one hole, and at +1 it's bonded to a neighbouring O, wherever the two then lie. A lone N with two holes, or one that is bonded to several O, wasn't searched. A single hole counts as trapped if two atoms have at least 0.45 of its spin in r²SCAN, by Hirshfeld's moments. r²SCAN tends to spread a hole, and to distort the film too little about it. It may find none where a hybrid would, and the hybrids' single points may bind one too weakly. That, or a missed form, would make the correlation energy U too low. A formation energy has the Fermi level at the same method's conduction edge, counts N from ½N₂ and O from ½O₂ at rest, and has Kumagai and Oba's correction for a charge's images. A level (q/q′) is the Fermi level at which those charges' lowest forms tie. Unless they say otherwise, levels are counted from the same method's conduction edge in the perfect cell, with its atoms at rest, so a positive one is in the band. The valence edge is that cell's highest filled level, and a level under it means that the holes would rather be in the band. Two charges' forms may lie at different places, and what is calculated from both then includes the energy of that move. The edges are from a 2×2×2 mesh through Γ. Electrons that spread over more than a quarter of the atoms are the band's, and give no value. Atoms' charges and spins, lengths and harmonic wavenumbers are r²SCAN's, the last with all but the defect's own atoms held. A free energy adds the ideal gases, those atoms' modes and an O₂'s spin states, less the chosen O's three modes for each O of the film that those atoms include or replace, and no other change in the film's vibrations or edges. To see whether the glass itself had relaxed, each of r²SCAN's forms was undone and relaxed, which can miss a gain. A form one hop away wasn't, and may include one. It's the end of a hop that was recorded, and others may end lower. In, Ga and Zn count as bonded to O, F or N within 2.65, 2.35 and 2.5 Å, and to Cl within 0.35 more. Two anions are bonded within 2.1 Å, or 2.3 with Cl. A metal's count of O leaves out an added O₂. Its bond to O is broken or made if it passes that length by 0.15 Å on both sides. Coordinates are in Å from the middle of the defect's anions, or from the O that has most of a lone hole, as are a form's distances to the chosen site and to other forms. The film's change leaves out any atom that is added or taken out, with its bonds.", "film's_making": "The film is modelled by 7 cubic, periodic and stoichiometric cells of 150 atoms, with no surface and no hydrogen of their own. A learned potential cooled each from a melt, at 30 K/ps from 1,900 to 700 K, at no pressure. Most compositions were cooled more slowly, but those like this one then tend to crystallise. 1 more of this film's cells was dropped for beginning to crystallise. r²SCAN relaxed the cells to zero pressure, though a cube keeps a shear stress of about 1 GPa, and aged them: it put a vacancy (neutral, and +2) or a proton at each O, or a hydride beside each metal atom, relaxed, undid that and relaxed again, and kept any form that was over 0.04 eV lower with no O–O or metal–metal bond. A wider search can still find lower ones. A sputtered or ALD film isn't made so, and its structure may differ.", "known_errors": "At 30 sites of ten such defects in three compositions, r²SCAN's search was repeated with up to twice the starts and other random shakes. Of their 55 forms, 51 kept their energy within 0.05 eV. The other four differed by 0.3 to 0.5 eV (20 to 35% of r²SCAN's mean gap), two each way, so a search can miss a lower form. In cells four times as large, relaxed again in r²SCAN at the lower cutoff and with no new search, 55 formation energies moved by 0.13 eV, and 39 levels by 0.12 (root mean squares; both about 9% of that gap). Those of charged added O, of two holes and of two trapped electrons moved by up to 0.5. At the same structures, 16 r²SCAN levels differed in VASP by 0.04 eV, and 47 formation energies by 0.08 (root mean squares; 3 and 6% of that gap). From each method's conduction edge, 27 two-electron levels of added O, and of N, F or Cl in an O's place, lay on average 0.60 eV higher in r²SCAN than in the RPA with G₀W₀'s edge, and 0.42 higher in HSE06 (20 and 14% of G₀W₀'s gap). DD-PBE0's and HISS's differed from the RPA's by 2 and 4% of it (root mean squares).", "lab_check": "No energy or level of this defect in an amorphous film was compared with a measurement, so those and their trends with composition are unchecked. In crystals, the enthalpies of making Zn₃N₂, GaN and InN from their metals' oxides and N₂, with O₂ given off, were compared with measured ones, at 298 K and with r²SCAN's harmonic modes. HSE06's were 8% too low (0.39 eV for each N; a root mean square), which misses our bar of 0.2 eV, DD-PBE0's 8%, r²SCAN's 6% and HISS's 3%. HSE06's changes between metals were off by 22% of the measured changes, within our bar of 50%. In crystalline ZnO, the (0/−1) level's depth under the conduction edge was compared with a measured optical threshold. HSE06's was 45% too shallow (0.95 eV), which misses our bar of 0.3 eV, r²SCAN's 72%, DD-PBE0's 30% and HISS's 27%, though a threshold can overstate a level's depth. There HSE06 puts most of the neutral form's hole on N, as is observed. The level's change between oxides is unchecked. HSE06's gap of amorphous InGaZnO₄ is 21% under measured ones, and DD-PBE0's and HISS's are 8 to 9% over.", "cell": {"atoms": "Ga12 Zn60 O78", "side_Å": 12.29, "film's_density_g/cm³": 5.27}, "site": "cell 7, site 131 (GaZn3), an O that was chosen at random, apart from its cell's others", "that_O_in_the_perfect_film": {"its_metals_(and_how_many_O_each_has)": "Ga at 1.82 Å (4 O), Zn at 1.96 Å (4 O), Zn at 2.02 Å (4 O), Zn at 2.38 Å (4 O)", "Bader_charge_e": -1.3, "electron's_potential_energy_over_the_mean_at_O_eV": -0.24, "atoms_within_3.5_Å_of_it_xyz": "O 0.00 0.00 0.00; Ga 1.24 1.30 0.30; Zn -1.80 0.78 0.01; Zn 0.18 -1.82 -0.85; Zn 0.10 -1.42 1.90; O -0.78 -2.58 0.73; O 1.11 1.54 2.11; O -0.52 -1.39 -2.59; O 2.78 0.92 -0.69; O -1.96 1.31 1.88; O 2.04 -1.54 1.88; Ga -0.50 1.10 2.96; O -3.23 -0.45 -0.38; O 1.41 3.10 -0.32"}, "cell's_gap_eV": {"r²SCAN": 1.29, "HSE06": 2.47, "DD-PBE0": 3.54, "HISS": 3.37, "HSE06, relaxed": 2.52}, "calculated_static_permittivity_in_the_correction": 11.1, "charges": [{"charge": "+1", "starting_structures": "33", "it_is": "N bonded to an O", "bonds": ["O–N at 1.505 Å"], "its_anions": [{"atom": "O", "its_metals_(and_how_many_O_each_has)": "Ga at 1.98 Å (4 O), Zn at 2.15 Å (4 O)", "Bader_charge_e": -0.87}, {"atom": "N", "its_metals_(and_how_many_O_each_has)": "Ga at 1.87 Å (3 O), Zn at 1.98 Å (3 O), Zn at 2.10 Å (3 O)", "Bader_charge_e": -0.88}], "from_the_chosen_site_Å": 0.89, "film's_change": {"furthest_move": "O by 1.39 Å", "move_over_0.5_Å": "3 O and 1 Ga", "bonds_broken": "1 Ga–O and 1 Zn–O", "bonds_made": "1 Ga–O and 1 Zn–O"}, "atoms_within_3.5_Å_xyz": "O 0.21 0.09 0.72; N -0.21 -0.09 -0.72; Ga 0.94 0.98 -1.72; Zn -2.13 0.41 -0.76; Zn -0.12 -1.90 1.44; Ga -1.08 0.51 2.15; Zn -0.16 -2.08 -1.41; O -2.50 0.82 1.12; O -1.11 -2.84 0.15; O 1.75 -2.24 1.33; O -0.50 -1.03 3.08; O 1.20 2.81 -1.25; O 2.82 0.85 -1.88", "its_own_atoms'_wavenumbers_cm⁻¹": [797, 680, 508, 411, 347, 255], "formation_energy_eV": {"r²SCAN": 5.51, "HSE06": 5.76, "DD-PBE0": 6.26, "HISS": 6.35, "HSE06, relaxed": 5.75}, "of_which_the_images'_correction_in_r²SCAN_eV": 0.13, "to_add_for_a_free_energy_eV": {"against": "1 bar of N₂ and 0.2 bar of O₂"}}, {"charge": "0", "starting_structures": "8, of which 1 shared their charge with a band, or had no bond to hold it and 5 spread the hole over many atoms", "its_anions": [{"atom": "N", "its_metals_(and_how_many_O_each_has)": "Ga at 1.85 Å (3 O), Zn at 1.92 Å (3 O), Zn at 1.97 Å (3 O)", "Bader_charge_e": -1.15, "spin": 0.76}], "atoms_with_at_least_0.1_of_the_hole's_spin": [{"atom": "N", "its_metals_(and_how_many_O_each_has)": "Ga at 1.85 Å (3 O), Zn at 1.92 Å (3 O), Zn at 1.97 Å (3 O)", "Bader_charge_e": -1.15, "spin": 0.76, "is_the_defect's_own_atom": true}], "from_the_chosen_site_Å": 0.37, "film's_change": {"furthest_move": "O by 0.46 Å"}, "atoms_within_3.5_Å_xyz": "N 0.00 0.00 0.00; Ga 1.25 1.28 0.48; Zn -1.78 0.63 0.33; Zn 0.22 -1.90 -0.47; O -0.47 -1.57 -2.28; O 1.09 1.30 2.33; O -0.77 -2.67 1.12; Zn 0.11 -1.79 2.48; O 2.90 0.97 -0.38; O -1.96 1.08 2.22; O 1.34 0.92 -2.85; O -3.27 -0.55 -0.03; Ga -0.03 -0.14 -3.37; O -2.47 2.13 -0.96; Ga -0.49 0.91 3.27; O 1.48 3.10 0.03", "formation_energy_eV": {"r²SCAN": 4.32, "HSE06": 4.44, "DD-PBE0": 4.44, "HISS": 4.41, "HSE06, relaxed": 4.43}}, {"charge": "−1", "starting_structures": "25", "it_is": "a nitride ion", "its_anions": [{"atom": "N", "its_metals_(and_how_many_O_each_has)": "Ga at 1.84 Å (3 O), Ga at 1.92 Å (3 O), Zn at 1.93 Å (3 O), Zn at 2.05 Å (3 O)", "Bader_charge_e": -1.6}], "from_the_chosen_site_Å": 0.72, "film's_change": {"furthest_move": "Ga by 1.15 Å", "move_over_0.5_Å": "1 Ga and 2 Zn", "bonds_broken": "1 Ga–O and 1 Zn–O", "bonds_made": "1 Zn–O"}, "atoms_within_3.5_Å_xyz": "N 0.00 0.00 0.00; Ga 1.20 1.16 0.78; Ga -0.07 -0.02 -1.92; Zn -1.73 0.53 0.69; Zn 0.22 -2.04 -0.05; O -0.36 -1.87 -1.91; O 2.89 0.87 -0.04; O 1.10 1.17 2.62; O 1.36 0.82 -2.64; O -0.82 -2.78 1.45; O -2.37 2.16 -0.53; O -1.56 0.82 -2.75; O -3.21 -0.62 0.18; O -1.95 0.98 2.55; O 1.50 3.01 0.37; Zn 0.17 -1.95 2.77", "its_own_atoms'_wavenumbers_cm⁻¹": [748, 601, 457], "formation_energy_eV": {"r²SCAN": 3.67, "HSE06": 3.4, "DD-PBE0": 2.99, "HISS": 3.18, "HSE06, relaxed": 3.38}, "of_which_the_images'_correction_in_r²SCAN_eV": 0.09, "to_add_for_a_free_energy_eV": {"against": "1 bar of N₂ and 0.2 bar of O₂", "100 °C": -0.03}}], "between_the_charges'_forms_in_r²SCAN_Å": {"+1 and 0": 1.2, "+1 and −1": 1.5, "0 and −1": 0.4}, "levels_from_the_conduction_edge_eV": {"(+1/−1)": {"r²SCAN": -0.92, "HSE06": -1.18, "DD-PBE0": -1.63, "HISS": -1.59, "HSE06, relaxed": -1.18}, "(+1/0)": {"r²SCAN": -1.19, "HSE06": -1.32, "DD-PBE0": -1.82, "HISS": -1.94, "HSE06, relaxed": -1.32}, "(0/−1)": {"r²SCAN": -0.65, "HSE06": -1.04, "DD-PBE0": -1.45, "HISS": -1.23, "HSE06, relaxed": -1.05}}, "those_levels_over_the_valence_edge_eV": {"(+1/−1)": {"r²SCAN": 0.37, "HSE06": 1.3, "DD-PBE0": 1.91, "HISS": 1.78, "HSE06, relaxed": 1.33}, "(+1/0)": {"r²SCAN": 0.1, "HSE06": 1.16, "DD-PBE0": 1.72, "HISS": 1.43, "HSE06, relaxed": 1.2}, "(0/−1)": {"r²SCAN": 0.64, "HSE06": 1.43, "DD-PBE0": 2.09, "HISS": 2.14, "HSE06, relaxed": 1.47}}, "correlation_energy_U,_the_second_electron's_level_less_the_first's_eV": {"r²SCAN": 0.54, "HSE06": 0.28, "DD-PBE0": 0.37, "HISS": 0.7, "HSE06, relaxed": 0.27}, "stablest_of_these_charges_at_the_conduction_edge,_before_any_hop": {"r²SCAN": "−1", "HSE06": "−1", "DD-PBE0": "−1", "HISS": "−1", "HSE06, relaxed": "−1"}, "those_methods_agree_on_it": true, "formation_energy_of_this_site's_bare_vacancy,_before_any_settling_elsewhere,_by_charge_eV": {"+2": {"r²SCAN": 4.48, "HSE06": 4.82, "DD-PBE0": 5.76, "HISS": 5.82, "HSE06, relaxed": 4.85}, "0": {"r²SCAN": 3.49, "HSE06": 3.32, "DD-PBE0": 3.37, "HISS": 3.59, "HSE06, relaxed": 3.32}}, "energy_of_filling_it_from_½N₂,_with_electrons_at_the_conduction_edge_eV": {"from charge 0 to −1": {"r²SCAN": 0.18, "HSE06": 0.08, "DD-PBE0": -0.38, "HISS": -0.42, "HSE06, relaxed": 0.07}, "from charge +2 to −1": {"r²SCAN": -0.81, "HSE06": -1.41, "DD-PBE0": -2.77, "HISS": -2.65, "HSE06, relaxed": -1.47}}, "note_on_the_runs": "A run of rough relaxations has up to four, with the time of all and the steps of the longest.", "run_times": ["rough r²SCAN relaxations of a search, in our DFT code, 39 runs (150 atoms): 76 to 1,445 s each on 4 vCPUs (AMD EPYC, Intel Xeon).", "relaxations with a learned potential, and not DFT, 2 runs (150 atoms): 4 s each on one shared H100.", "r²SCAN relaxation and single point, in our DFT code, 3 runs (150 atoms): 165 to 220 s each on 8 vCPUs (AMD EPYC).", "single points in HSE06, DD-PBE0, HISS, with the search for lower states, in our DFT code, 3 runs (150 atoms): 38 to 76 s each on one H100.", "HSE06 relaxation and single point, in our DFT code, 3 runs (150 atoms): 21 to 40 s each on one H100.", "r²SCAN force constants by finite differences, in our DFT code, 3 runs (150 atoms): 133 to 387 s each on 8 vCPUs (AMD EPYC, Intel Xeon).", "the molecule N₂ in each method, with its modes, in our DFT code (2 atoms): 271 s on 8 vCPUs (AMD EPYC 9755).", "the molecule O₂ in each method, in our DFT code (2 atoms): 270 s on 8 vCPUs (AMD EPYC).", "rough r²SCAN relaxations of a search, in our DFT code (150 atoms): 8 s on one H200.", "r²SCAN relaxation and single point, in our DFT code (150 atoms): 10 s on one H200.", "single points in HSE06, DD-PBE0, HISS, with the search for lower states, in our DFT code (150 atoms): 32 s on one H200.", "HSE06 relaxation and single point, in our DFT code (150 atoms): 17 s on one H200.", "single points in r²SCAN, HSE06, DD-PBE0, HISS, with the search for lower states, in our DFT code (150 atoms): 103 s on one H200.", "single points in HSE06, with the search for lower states, in our DFT code (150 atoms): 28 s on one H200."]}